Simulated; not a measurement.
{"formula": "Ca8RhAu2", "space_group": "C2/m", "property": "optical response and colour of a metal", "method": {"name": "r²SCAN", "program": "dft", "known_error": "In our tests on 21 metals, its reflectance near 633 nm missed the measured one by 4 percentage points in the median, but by 19 to 28 in copper, TiN and AuAl₂, and in an earlier test by 38 in VN."}, "notes": ["The spectrum is that of independent particles, without local fields or spin–orbit coupling. The free electrons' damping isn't calculated, but taken as 0.1 eV. The transitions between bands are smeared by 0.1 eV, and their lifetimes, which would smooth peaks and dips, are left out.", "A reflectance is a flat surface's at normal incidence, and the colour is that of its mirror reflection in daylight. They and ε are means over polarisations. The film is free-standing and has that mean ε, and the sunlight is AM1.5G. The sphere is far smaller than the wavelength, and a value for a range is a mean over photon energy.", "The lowest plasmon is taken as the first energy at which ε₁ rises through zero with an ε₂ under 2, or under 5 if that zero is sharp. The strongest peak of energy loss can lie far higher. Over 8 eV ε₁ often grazes zero, so the plasmon can be many eV wide, and another zero could have counted. Its energy hasn't been tested against measurement."], "values": {"unscreened_plasma_energy_of_free_electrons_eV": 2.9, "least_unscreened_plasma_energy_over_polarisations_eV": 2.61, "polarisation_of_plasmon_and_onset": "in the direction in which the crystal conducts best", "lowest_plasmon_eV": 10.16, "interband_onset_eV": null, "reflectance_percent": {"450 nm": 53, "550 nm": 59, "633 nm": 57, "650 nm": 57}, "permittivity_at_633_nm": {"ε1": -5.6, "ε2": 10}, "interband_ε2": {"0.5 eV": 58, "0.75 eV": 37, "1 eV": 22, "1.25 eV": 18, "1.5 eV": 14, "2 eV": 10, "3 eV": 4.0, "5 eV": 4.9}, "plasmonic_quality_−ε1/ε2_at_633_nm": 0.54, "colour_CIELAB": {"L*": 81, "a*": -3, "b*": 5, "C*": 6}, "sunlight_absorbed_by_an_opaque_piece_percent": 39, "daylight_through_a_10_nm_film_percent": 43, "width_of_hyperbolic_range_eV": 0.0, "absorption_of_a_small_sphere_in_water_um2_per_um3": {"400 to 700 nm": 43, "700 to 1350 nm": 8.1}, "mean_interband_ε2_from_800_to_2500_nm": 27}, "structure": {"cell": {"a": 18.635, "b": 5.056, "c": 7.177, "beta": 106.82}, "sites": [["Ca", "4i", 0.0903, 0, 0.4251], ["Ca", "4i", 0.162, 0, 0.9622], ["Ca", "4i", 0.2906, 0, 0.6841], ["Ca", "4i", 0.4669, 0, 0.1905], ["Rh", "2a", 0, 0, 0], ["Au", "4i", 0.3146, 0, 0.2904]], "relaxed_in": "r²SCAN", "starting_structure": "a calculated one from the Alexandria database"}, "ground_state": {"method": "r²SCAN", "program": "dft", "energy_above_hull_meV_per_atom": 73, "magnetic_order": "none"}, "notes_on_the_results": {"notes": ["The free electrons' plasma energy is 2.90 eV (3.1 at 31° from c, 3.0 along b and 2.6 at 14° from a). The plasmon is given for light polarised in the direction in which the crystal conducts best. That polarisation's ε₁ first rises through zero at 3.78 eV, but with an ε₂ of 3.3 that is too damped to count as a plasmon. With such a loss a zero counts only if its width is under a fifth of its energy, and this one's width is 1.93 eV. The lowest zero that is sharp, or has little loss, is the plasmon at 10.16 eV.", "Up to 8 eV, the mean ε₂ of the transitions between bands has a local peak of 4.9 at 4.9 eV. For light polarised in the direction in which the crystal conducts best, the ε₂ of the transitions between bands is already over 1 at 0.3 eV, the lowest energy that is looked at, so no onset is given. A clear window, in which it stays under 1 just above the plasmon, is looked for only where the plasmon lies under 5 eV.", "At 633 nm, depending on the polarisation, the reflectance runs from 53 to 59%, a contrast of 6 points.", "Between 0.5 and 5 eV, a small sphere of it in water absorbs with its most prominent peak at 3.12 eV, where its cross-section for each volume is 80 μm² per μm³ and ε is −2.2 + 3.4i for the polarisation that absorbs most. The sphere's plasmon needs ε₁ near −3.5 and a small ε₂.", "From 5.85 eV to 6.24 eV, ε₁ is negative for one polarisation and positive for another, and that is the widest of several such stretches. But to count as hyperbolic it has to be larger in size than ε₂ in both, and no such range is 0.05 eV wide. Within that stretch it comes nearest at 6.04 eV, where ε is −0.51 + 3.2i at 14° from c and 0.24 + 3.3i along b."]}, "run_times": {"this_property": ["r²SCAN single point with independent-particle optics (11 atoms, 200 k-points, 100-point k-mesh for the optics, 202 bands, k·p interpolation between the k-points): 64 s on 16 vCPUs (Intel Xeon)."]}}